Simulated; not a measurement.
{"formula": "Ag6RhCl12", "space_group": "R-3", "property": "magnetic ground state among collinear orders", "method": {"name": "r²SCAN+rVV10", "program": "dft", "known_error": "On oxides and halides that come out as metals without a U in our tests, it told rightly whether a magnet has a net moment or is an antiferromagnet in 25 of 44, and gave moments to 32 of 38 that have no magnetic order. Its competing phases and elements may have used any of our builds. Put on one zero, their energies agreed within 0.13 meV per atom in nine of ten, but about one magnetic run in fifty ended in another state."}, "caution": "Some of these results are doubtful; see the notes after them.", "structure": {"cell": {"a": 11.131, "c": 11.836}, "sites": [["Ag", "18f", 0.031, 0.266, 0.6486], ["Rh", "3a", 0, 0, 0], ["Cl", "18f", 0.0146, 0.1967, 0.3797], ["Cl", "18f", 0.0252, 0.1827, 0.8872]], "relaxed_in": "r²SCAN+rVV10", "starting_structure": "a calculated one from the Alexandria database"}, "values": {"magnetic_order": "none", "kind_of_order_is_decided_in_this_method": true, "net_moment_μB_per_formula_unit": 0.0}, "ground_state": {"method": "r²SCAN+rVV10", "program": "dft", "energy_above_hull_meV_per_atom": 15}, "notes_on_the_results": {"notes": ["The crystal's relaxation moved far from the starting structure.", "The crystal's strongest bonds, judged by their lengths, formed layers before its relaxation, and now form a three-dimensional network.", "No lower state came from starting with parallel or opposed spins.", "By the formula's charges, there are holes on its Ag or its anions, which r²SCAN+rVV10 may spread too far. So the real crystal may have moments or a gap, as most other salts with such holes do in our calculations."]}}